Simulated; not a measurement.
{"material": "amorphous SiO₂/largely crystalline HfO₂ with an oxide layer of 50% La and 50% Sr", "family": "dipole layers between amorphous silica and largely crystalline hafnia", "design": {"dopant": "La", "codopant": "Sr", "share": 50}, "added_cations_1e14_per_cm2": {"La": 3.63, "Sr": 3.63}, "method": "Learned potentials made this structure. NEP89 quenched the two films, and PET-MAD relaxed them, and then, with every mass set to 25 u, melted the middle of the stack at 5000 K, held it at 3200 K for 4.5 ps, cooled it to 1400 K in 9 ps and then to 100 K, and relaxed it. r²SCAN at 500 eV (PAW, Γ point, dipole correction) then relaxed it for up to 12 steps, towards 0.12 eV/Å. Atoms tagged 0 stayed where the potentials put them, and those tagged 2 moved as one body. The undoped stacks' and crystalline oxides' values were calculated beforehand in the DFT code, with the same PAW files. A threshold shift is the vacuum step of a blank, which is the same stack with a layer of HfO₂, less this stack's.", "check_against_measurements": "This method missed its check: for six elements, differences between mean shifts were 0.32 V off, where 0.25 was allowed and predicting no change gives 0.44. That supports a large change's direction, and not its size. The other quantities are unchecked. Measured with Sr alone, in other stacks: the most negative of five caps of unknown dose (Kirsch et al., Applied Physics Letters, 2008), whose shifts were 0.25 to 0.6 V in size (Sivasubramani et al., VLSI Symposium 2007).", "limits": "There is no silicon channel, gate metal or fixed charge, and the layer was put at the interface by hand. The potentials have no explicit long-range electrostatics. PET-MAD's energies favour large dipoles more than r²SCAN's do, so it probably exaggerates differences between layers. The slab's free faces can set its gap. The melt's height is fixed by an assumed volume for each oxide, which the added thickness mostly repeats.", "note": "This is one small glass. Its step scatters from glass to glass by 0.6 to 1.2 V, depending on the layer, so only the mean of many is a prediction. A state's shares are as the DFT code divides it among the atoms, and another division would give other shares.", "zero_of_the_shifts": "The blank only adds HfO₂ to HfO₂, which should shift nothing, yet its vacuum step lies 0.26 ± 0.05 V from that of the stack with no layer, for an unknown cause. So the zero of these shifts is unsure by about that much, and those from the blank were mostly more negative than the measured ones.", "threshold_shift_of_all_cells_V": {"mean": -0.976, "standard_error": 0.083, "cells": 127, "mean_from_the_stack_with_no_layer": -0.716}, "r2SCAN": {"vacuum_step_hafnia_less_silica_eV": 1.421, "slab_gap_eV": 2.512, "highest_filled_state_shares": {"O": 0.95, "Si": 0.0, "Hf": 0.04, "La": 0.0, "Sr": 0.0}, "lowest_empty_state_shares": {"O": 0.66, "Si": 0.29, "Hf": 0.0, "La": 0.0, "Sr": 0.05}, "threshold_shift_V": -3.424, "largest_force_left_eV_per_angstrom": 0.088, "dopants": {"La": {"effective_coordination_number": 5.42, "oxygen_bond_angstrom": 2.415, "share_of_its_oxygens_on_Si": 0.41, "share_of_its_oxygens_on_Hf": 0.53}, "Sr": {"effective_coordination_number": 5.16, "oxygen_bond_angstrom": 2.509, "share_of_its_oxygens_on_Si": 0.67, "share_of_its_oxygens_on_Hf": 0.43}}, "Si_O_Si_bridges": 42, "oxygens_on_one_Si": 12, "O_O_bonds": 0}, "structure_from_the_learned_potentials": {"cell_angstrom": [10.5, 10.5, 30.0], "elements": "O O Si O Si Si Si O O O O Si O O O O O O O Si O Si O Si O Si Si O O Si O Si O O O O O Si O O Si O Si Si O O Si O O O O Si Si O O O Si O Si O O O O O O O O Si O Si Si O Hf O O Hf O Hf O O Hf O Hf O O O O O Hf Hf O O Hf O O O O Hf O O Hf O O O O O O O Hf Hf O O O O Hf O Hf O Hf Hf O O Hf Hf Hf O O Hf O O Hf O Hf O O O O Hf O Hf O O O O O La Sr O O O O La O O O La O O Sr La Sr Sr", "tags": "011100011011011010010101011011011011110001000101111110110001100010011101221111111222212112211211212112111122122121222221122211212222211122112121111111111111111111", "positions_angstrom": [[1.367, 3.552, 9.264], [10.009, 2.972, 11.161], [6.888, 4.895, 9.86], [4.136, 4.544, 12.333], [2.68, 0.043, 7.469], [1.785, 3.06, 7.768], [7.221, 2.867, 6.153], [4.682, 9.772, 12.686], [0.379, 8.948, 14.589], [1.906, 1.447, 7.701], [7.572, 8.864, 11.806], [4.018, 8.324, 12.486], [5.672, 4.278, 8.856], [3.051, 1.05, 15.74], [4.816, 7.005, 12.912], [3.459, 10.0, 8.815], [2.008, 3.082, 11.92], [0.466, 3.497, 6.843], [2.461, 7.602, 8.795], [7.739, 1.615, 14.323], [6.526, 1.433, 5.752], [2.199, 1.766, 16.947], [8.234, 2.994, 7.505], [7.624, 10.075, 10.789], [9.153, 5.465, 6.775], [5.466, 5.545, 12.529], [0.649, 4.398, 16.09], [6.089, 9.77, 6.986], [9.13, 0.236, 10.776], [5.493, 0.682, 12.5], [8.081, 5.749, 9.093], [1.003, 8.471, 13.22], [1.102, 1.113, 10.415], [5.876, 3.805, 6.366], [9.688, 3.797, 16.065], [0.437, 7.026, 12.734], [5.942, 5.753, 10.914], [1.007, 2.7, 10.681], [10.291, 7.312, 8.088], [7.688, 7.738, 7.563], [4.943, 3.433, 7.676], [7.482, 2.218, 15.773], [8.811, 6.591, 7.896], [9.366, 3.856, 6.623], [3.839, 0.305, 6.321], [3.692, 8.11, 10.893], [5.399, 0.698, 6.718], [3.872, 3.077, 10.176], [9.409, 4.943, 12.63], [6.457, 5.095, 13.644], [2.632, 8.351, 13.295], [10.165, 5.91, 13.695], [8.763, 3.622, 11.979], [5.242, 8.067, 8.776], [7.63, 3.84, 10.82], [9.069, 6.602, 14.636], [3.756, 8.474, 9.347], [8.5, 3.417, 5.233], [6.584, 8.789, 8.153], [4.36, 1.838, 12.518], [0.856, 5.169, 14.58], [1.533, 9.385, 7.172], [3.312, 3.668, 7.466], [7.314, 9.8, 9.202], [6.336, 0.832, 13.868], [0.505, 9.265, 9.565], [5.182, 1.82, 7.908], [0.18, 10.315, 10.733], [8.139, 2.722, 13.156], [3.671, 3.058, 11.728], [1.046, 8.33, 8.351], [0.692, 9.691, 12.144], [8.476, 9.712, 23.232], [4.978, 0.648, 24.76], [8.348, 6.109, 17.335], [1.331, 0.284, 19.362], [1.367, 9.536, 21.08], [4.938, 5.578, 19.22], [8.453, 3.884, 21.021], [5.076, 9.49, 21.096], [10.348, 2.97, 20.639], [10.224, 5.58, 22.951], [1.472, 4.461, 23.236], [3.226, 0.324, 22.948], [3.224, 5.571, 22.942], [10.399, 9.387, 18.896], [10.226, 0.329, 22.94], [4.967, 4.247, 21.033], [1.481, 5.617, 19.326], [6.726, 7.047, 24.333], [1.474, 0.646, 24.761], [3.136, 8.564, 16.242], [5.196, 0.123, 19.368], [1.471, 3.088, 24.71], [3.211, 4.348, 19.076], [5.31, 5.775, 17.164], [4.971, 3.09, 24.714], [8.532, 5.538, 19.279], [3.224, 3.046, 22.754], [8.55, 6.826, 20.881], [6.584, 2.958, 20.545], [8.473, 5.9, 24.767], [3.218, 9.776, 19.276], [1.503, 4.296, 21.061], [1.513, 7.014, 20.818], [1.597, 1.751, 20.788], [10.224, 8.303, 22.754], [6.725, 8.301, 22.75], [6.828, 8.075, 20.722], [10.226, 7.05, 24.339], [4.975, 5.898, 24.756], [4.879, 6.995, 20.757], [10.226, 3.053, 22.753], [9.957, 1.412, 19.527], [3.226, 7.045, 24.329], [3.225, 8.297, 22.745], [10.227, 1.796, 24.334], [6.727, 0.328, 22.943], [6.726, 1.794, 24.338], [3.191, 2.965, 20.529], [8.502, 9.362, 21.154], [8.476, 0.646, 24.76], [1.475, 9.711, 23.232], [3.226, 1.794, 24.338], [10.183, 8.2, 20.599], [5.833, 8.685, 15.076], [8.475, 8.342, 24.706], [3.211, 8.154, 20.556], [4.974, 8.339, 24.704], [8.477, 3.088, 24.708], [4.975, 4.456, 23.235], [6.726, 5.576, 22.944], [8.476, 4.463, 23.238], [6.941, 1.391, 19.365], [6.769, 9.287, 19.105], [10.256, 6.784, 19.067], [1.477, 8.34, 24.705], [4.976, 9.71, 23.232], [3.174, 6.854, 18.857], [4.328, 9.905, 15.737], [1.477, 5.899, 24.762], [0.849, 0.84, 17.146], [6.72, 3.049, 22.757], [4.778, 1.753, 20.533], [6.734, 6.686, 19.239], [6.583, 7.894, 17.225], [3.463, 5.339, 9.878], [6.473, 0.692, 11.22], [1.767, 3.179, 16.183], [5.271, 10.347, 17.349], [8.883, 0.499, 14.243], [7.493, 4.624, 15.844], [2.788, 1.803, 18.454], [8.395, 9.162, 16.52], [10.271, 4.27, 19.134], [8.556, 0.542, 17.908], [1.202, 5.55, 17.105], [6.725, 4.206, 19.014], [0.666, 0.888, 14.615], [7.99, 8.779, 14.146], [3.316, 6.281, 16.046], [10.396, 7.817, 16.861]]}, "structure_after_r2SCAN": {"cell_angstrom": [10.5, 10.5, 30.0], "elements": "O O Si O Si Si Si O O O O Si O O O O O O O Si O Si O Si O Si Si O O Si O Si O O O O O Si O O Si O Si Si O O Si O O O O Si Si O O O Si O Si O O O O O O O O Si O Si Si O Hf O O Hf O Hf O O Hf O Hf O O O O O Hf Hf O O Hf O O O O Hf O O Hf O O O O O O O Hf Hf O O O O Hf O Hf O Hf Hf O O Hf Hf Hf O O Hf O O Hf O Hf O O O O Hf O Hf O O O O O La Sr O O O O La O O O La O O Sr La Sr Sr", "tags": "011100011011011010010101011011011011110001000101111110110001100010011101221111111222212112211211212112111122122121222221122211212222211122112121111111111111111111", "positions_angstrom": [[1.367, 3.552, 9.264], [10.021, 2.974, 11.145], [6.89, 4.896, 9.863], [4.155, 4.539, 12.284], [2.68, 0.043, 7.469], [1.785, 3.06, 7.768], [7.221, 2.867, 6.153], [4.694, 9.789, 12.64], [0.397, 8.971, 14.53], [1.906, 1.447, 7.701], [7.577, 8.856, 11.759], [4.049, 8.327, 12.484], [5.672, 4.278, 8.856], [3.211, 1.211, 15.595], [4.824, 6.993, 12.889], [3.459, 10.0, 8.815], [2.031, 3.076, 11.902], [0.466, 3.497, 6.843], [2.461, 7.602, 8.795], [7.789, 1.658, 14.28], [6.526, 1.433, 5.752], [2.371, 1.905, 16.827], [8.234, 2.994, 7.505], [7.64, 10.085, 10.78], [9.153, 5.465, 6.775], [5.484, 5.534, 12.536], [0.729, 4.489, 15.999], [6.089, 9.77, 6.986], [9.142, 0.249, 10.747], [5.525, 0.691, 12.476], [8.081, 5.749, 9.093], [1.02, 8.49, 13.167], [1.111, 1.124, 10.374], [5.876, 3.805, 6.366], [9.775, 3.861, 16.011], [0.408, 7.083, 12.636], [5.956, 5.756, 10.909], [1.016, 2.7, 10.681], [10.291, 7.312, 8.088], [7.688, 7.738, 7.563], [4.943, 3.433, 7.676], [7.533, 2.245, 15.728], [8.811, 6.591, 7.896], [9.366, 3.856, 6.623], [3.839, 0.305, 6.321], [3.719, 8.111, 10.883], [5.399, 0.698, 6.718], [3.868, 3.077, 10.141], [9.419, 4.996, 12.522], [6.462, 5.064, 13.644], [2.641, 8.33, 13.236], [10.157, 5.958, 13.613], [8.773, 3.649, 11.944], [5.242, 8.067, 8.776], [7.643, 3.82, 10.771], [9.058, 6.64, 14.546], [3.756, 8.474, 9.347], [8.5, 3.417, 5.233], [6.584, 8.789, 8.153], [4.383, 1.834, 12.475], [0.867, 5.24, 14.469], [1.533, 9.385, 7.172], [3.312, 3.668, 7.466], [7.314, 9.8, 9.202], [6.376, 0.86, 13.832], [0.505, 9.265, 9.565], [5.182, 1.82, 7.908], [0.191, 10.335, 10.72], [8.129, 2.768, 13.107], [3.688, 3.051, 11.7], [1.046, 8.33, 8.351], [0.738, 9.729, 12.111], [8.637, 9.886, 23.119], [5.139, 0.821, 24.646], [8.478, 6.21, 17.272], [1.502, 0.433, 19.246], [1.521, 9.692, 20.957], [5.086, 5.716, 19.156], [8.606, 4.055, 20.894], [5.239, 9.651, 20.978], [10.512, 3.11, 20.538], [10.384, 5.754, 22.837], [1.632, 4.634, 23.123], [3.387, 0.498, 22.834], [3.385, 5.745, 22.828], [10.561, 9.518, 18.775], [10.387, 0.503, 22.826], [5.14, 4.41, 20.909], [1.624, 5.752, 19.239], [6.887, 7.221, 24.219], [1.635, 0.82, 24.647], [3.17, 8.75, 16.092], [5.327, 0.28, 19.278], [1.632, 3.262, 24.597], [3.361, 4.495, 18.968], [5.464, 5.883, 17.078], [5.132, 3.263, 24.601], [8.69, 5.672, 19.236], [3.384, 3.219, 22.641], [8.709, 6.987, 20.812], [6.738, 3.106, 20.44], [8.634, 6.073, 24.653], [3.369, 9.916, 19.172], [1.655, 4.449, 20.95], [1.676, 7.156, 20.715], [1.771, 1.906, 20.656], [10.385, 8.476, 22.64], [6.886, 8.475, 22.636], [6.99, 8.236, 20.627], [10.386, 7.224, 24.225], [5.136, 6.072, 24.642], [5.014, 7.151, 20.649], [10.387, 3.227, 22.639], [10.128, 1.544, 19.443], [3.387, 7.218, 24.216], [3.386, 8.471, 22.632], [10.388, 1.97, 24.221], [6.888, 0.502, 22.829], [6.887, 1.968, 24.224], [3.347, 3.124, 20.439], [8.664, 9.541, 21.011], [8.637, 0.82, 24.647], [1.636, 9.885, 23.118], [3.386, 1.968, 24.225], [10.342, 8.351, 20.507], [5.897, 8.741, 14.986], [8.636, 8.515, 24.592], [3.352, 8.305, 20.45], [5.135, 8.513, 24.59], [8.638, 3.262, 24.594], [5.136, 4.63, 23.122], [6.887, 5.75, 22.831], [8.636, 4.637, 23.124], [7.07, 1.532, 19.274], [6.915, 9.435, 18.992], [10.398, 6.915, 18.994], [1.638, 8.514, 24.591], [5.137, 9.884, 23.118], [3.32, 6.998, 18.722], [4.442, 10.035, 15.64], [1.638, 6.072, 24.648], [1.04, 0.956, 17.055], [6.881, 3.223, 22.643], [4.925, 1.914, 20.432], [6.891, 6.808, 19.185], [6.693, 8.004, 17.158], [3.476, 5.36, 9.931], [6.494, 0.706, 11.19], [1.883, 3.303, 16.074], [5.374, 10.425, 17.254], [8.951, 0.569, 14.126], [7.517, 4.647, 15.955], [2.993, 1.934, 18.318], [8.507, 9.223, 16.412], [10.435, 4.401, 19.035], [8.694, 0.546, 17.961], [1.291, 5.659, 16.993], [6.886, 4.323, 18.878], [0.732, 0.904, 14.637], [8.089, 8.831, 14.111], [3.427, 6.448, 16.081], [10.5, 7.889, 16.793]]}, "run_times": ["melt and quench of 2 cells with the learned potential PET-MAD, 64 runs (162 atoms): 2,197 to 5,242 s each on 4 vCPUs (AMD EPYC, Intel Xeon).", "r²SCAN relaxation, 128 runs (162 atoms): 117 to 1,333 s each on 16 vCPUs (AMD EPYC, Intel Xeon).", "HSE06 single point, 4 runs (162 atoms): 443 to 691 s each on 16 vCPUs (AMD EPYC)."]}